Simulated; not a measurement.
{"formula": "CsLu2CuS4", "space_group": "Cmcm", "property": "relaxed structure and formation energy", "method": {"name": "r²SCAN", "program": "dft", "known_error": "On compounds other than oxides and halides in our tests, it missed measured formation enthalpies by 0.06 eV per atom and volumes by 1.6% on average. Its competing phases and elements may have used any of our builds. Put on one zero, their energies agreed within 0.13 meV per atom in nine of ten, but about one magnetic run in fifty ended in another state."}, "notes": ["A learned potential took the relaxation's first steps, and DFT finished it. No distortion of lower symmetry was looked for, except any that an order of spins or orbitals brings, so the crystal may be unstable against one.", "The hull is built from a list of measured and predicted phases of these elements, in the same method. Most of those were relaxed by a learned potential and then loosely by DFT, which in a few left the potential's cell as it was.", "In our tests the cohesive energies of 22 transition metals missed by 0.4 eV per atom on average, and a compound carries its elements' errors in proportion.", "A label such as S1 counts that element's sites, in the structure's order.", "The formation energy is relative to bcc Cs, hcp Lu (ferromagnetic in r²SCAN, unlike the real metal; the moments lower that metal by about 25 meV per Lu atom), fcc Cu and orthorhombic S₈.", "Our list of phases has no other structure of this formula, so none was compared.", "r²SCAN puts Cu's and Ag's filled d levels too high, so such a compound's gap is typically 0.6 to 1.1 eV too narrow, and can close."], "values": {"formation_energy_eV_per_atom": -1.826, "energy_above_hull_meV_per_atom": 26, "cohesive_energy_eV_per_atom": 4.96, "band_gap_eV": 1.37, "gap_is_direct": false, "least_direct_gap_eV": 1.42, "density_g_per_cm3": 6.02, "volume_Å3_per_atom": 23.26, "magnetic_order": "none", "dimensions_of_bonding": 3, "is_polar": false, "nearest_neighbours_Å": {"Cu–S": 2.3, "Lu–S": 2.65, "Cs–S": 3.28}, "neighbours": {"Cs": "8 S (2 at 3.28, 4 at 3.40 and 2 at 3.72 Å) and 2 Cu at 3.67 Å [1 more S at 4.29 Å]", "Lu": "6 S at 2.65 to 2.83 Å and 2 Cu at 3.28 Å [LuS₆ octahedron, angles 80 to 97°]", "Cu": "4 S (2 at 2.30 and 2 at 2.33 Å) and 4 Lu at 3.28 Å [CuS₄ tetrahedron, angles 105 to 119°]", "S1": "4 Lu at 2.83 Å and 2 Cs at 3.72 Å", "S2": "2 Cu at 2.30 Å (117° apart), 2 Lu at 2.67 Å and 2 Cs at 3.28 Å", "S3": "1 Cu at 2.33 Å, 3 Lu (2 at 2.65 and 1 at 2.73 Å) and 2 Cs at 3.40 Å"}, "shortest_distances_of_other_pairs_Å": {"Cs–Cs": 3.93, "Lu–Lu": 3.93, "Cu–Cu": 3.93}, "lowest_mixture_of_other_formulas": [{"formula": "CsLu3S5", "space_group": "Pnma", "share_of_atoms": 0.75, "formation_energy_eV_per_atom": -2.262, "structure_is_by_analogy": true}, {"formula": "CsCu3S2", "space_group": "P-3m1", "share_of_atoms": 0.25, "formation_energy_eV_per_atom": -0.623, "structure_is_from": "the Materials Project"}], "energy_above_that_mixture_meV_per_atom": 26}, "structure": {"cell": {"a": 3.935, "b": 13.833, "c": 13.676}, "sites": [["Cs", "4c", 0, 0.1063, 0.25], ["Lu", "8f", 0, 0.3661, 0.0616], ["Cu", "4c", 0, 0.8299, 0.25], ["S", "4a", 0, 0, 0], ["S", "4c", 0, 0.4164, 0.25], ["S", "8f", 0, 0.2553, 0.6033]], "relaxed_in": "r²SCAN", "before_relaxation": {"source": "a calculated one from the Open Quantum Materials Database", "space_group": "Cmcm", "cell": {"a": 3.949, "b": 13.884, "c": 13.681}, "sites": [["Cs", "4c", 0, 0.1079, 0.25], ["Lu", "8f", 0, 0.3666, 0.0617], ["Cu", "4c", 0, 0.8322, 0.25], ["S", "4a", 0, 0, 0], ["S", "4c", 0, 0.4187, 0.25], ["S", "8f", 0, 0.2539, 0.6026]]}}, "notes_on_the_results": {"notes": ["Through its 6 S, Lu shares edges with 5 Lu and 2 Cu, and corners with 3 Lu (Lu–S–Lu 150 to 180°) and 1 Cu. Through its 4 S, Cu shares edges with 4 Lu, and corners with 2 Lu and 2 Cu (Cu–S–Cu 117°). That count leaves out Cs.", "No moments survive from a start with parallel spins.", "The band gap is indirect, from Γ to the zone-boundary point k = (0, 1, 0). The least direct gap lies at the zone-boundary point k = (0, 1, 0). Here k is in the reciprocal axes of the conventional cell."]}, "run_times": {"relaxation_and_ground_state": ["The learned potential PET-MAD, first guess at the structure, which DFT may not use (16 atoms): 9 s on 4 vCPUs (AMD EPYC).", "r²SCAN single point, 2 runs (16 atoms): 33 s (24 k-points, spin-polarised) and 43 s (96 k-points) on 4 vCPUs (Intel Xeon).", "r²SCAN relaxation (16 atoms, 24 k-points, 5 steps): 31 s on 4 vCPUs (Intel Xeon).", "r²SCAN single point with band energies, 2 runs (16 atoms, 24 k-points): 14 s (bands at 82 k-points) and 18 s (bands at 36 k-points) on 16 vCPUs.", "r²SCAN single point with band energies (16 atoms, 24 k-points, bands at 25 k-points): 42 s on 4 vCPUs (Intel Xeon).", "Together these used 19 vCPU-minutes."]}}